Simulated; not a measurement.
{"formula": "CaZr2TeO8", "space_group": "Cmmm", "property": "point defect", "of": {"defect": "Zr on Te's site"}, "method": {"name": "DD-RSH-CAM supercell at one k-point, with the atoms held where r²SCAN left them after a search in PBEsol, and corrected for its size", "program": "VASP 6.6.1, with our DFT code for the band gap and the permittivities, and pydefect 0.10.1 for the correction"}, "notes": ["Charges from 0 to −2 were calculated, in a supercell of 48 atoms whose images lie 9.5 Å apart. There, at one mean-value k-point, away from Γ, VASP relaxed nine defect structures with PBEsol, and then, with r²SCAN, the best at each charge that the defect held. A relaxation stops, often at its first step in the second functional, once it is predicted to gain under 4 meV more in the first or 8 meV in the second, and that gain is counted. One that runs out of steps may have up to 50 meV left. The size correction (after Kumagai and Oba) uses a static permittivity of 15.9 to 19.2 by axis.", "Where Zr has a partly filled d or f shell, its levels are less sure, since its structures and spins come from semilocal functionals, and a hybrid too can misplace such a shell.", "Only the nearest neighbours are listed, so longer bonds may be left out.", "The remaining notes are on the crystal's structure and ground state.", "The gap in r²SCAN is typically 20 to 30% too narrow, by our tests."], "caution": "Some of these results are doubtful; see the notes after them.", "structure": {"cell": {"a": 6.759, "b": 6.889, "c": 6.605}, "sites": [["Ca", "2a", 0, 0, 0], ["Zr", "4l", 0, 0.5, 0.2442], ["Te", "2d", 0, 0, 0.5], ["O", "4i", 0, 0.3204, 0], ["O", "4j", 0, 0.285, 0.5], ["O", "8o", 0.195, 0, 0.2894]], "relaxed_in": "r²SCAN", "starting_structure": "a calculated one from the Alexandria database"}, "values": {"host_band_gap_eV": 5.46, "stable_charges": [0, -1, -2], "further_charges_may_be_stable": true, "transition_levels": [{"charges": "0/-1", "above_valence_band_eV": null, "below_conduction_band_eV": null}, {"charges": "-1/-2", "above_valence_band_eV": 2.23, "below_conduction_band_eV": 3.23}]}, "ground_state": {"method": "r²SCAN", "program": "our DFT code", "energy_above_hull_meV_per_atom": 63, "magnetic_order": "none"}, "notes_on_the_results": {"notes": ["VASP then ran DD-RSH-CAM on four of the defect's structures and on the perfect cell, with the atoms held. Those are the states that were stable in r²SCAN or might become so, with any other spin that lay lowest in PBEsol but that neither of the two could hold, and the hybrid hasn't tested any other charge. The valence-band top is the perfect cell's highest level, moved by r²SCAN's step from its k-point to the true top, and the gap of 5.5 eV is DD-RSH-CAM's by our DFT code. These values leave out spin–orbit coupling, which hardly changes the ground state's gap. DD-RSH-CAM's share of exact exchange falls from 100% at short range to 24% at long range, which is the inverse of the crystal's electronic permittivity, and is half way between at 0.3 Å. Where a band edge is made of d levels whose shell isn't full, DD-RSH-CAM's gap can be far too wide: by 1 to 3 eV in the monoxides from MnO to NiO (Liu et al., 2020, J. Phys.: Condens. Matter 32, 015502). In our tests it is 0.7 eV too wide in TiO₂, whose shell is empty, and in LiCoO₂, whose cobalt has no moment, it is 6.5 eV where HSE06 gives 4.2.", "As the Fermi level rises through the gap, the defect's charge goes from 0 to −1, then −2. (0/−1) isn't settled: at a charge of 0, a further hole may well be held like the one before it, but this method can't show by how much. (−1/−2) lies 2.23 eV above the valence-band top and 3.23 eV below the conduction-band bottom. It isn't known whether the defect can turn positive.", "Counting from the valence-band top, the study from r²SCAN's energies, in HSE06's gap of 3.9 eV, has (0/−1) not settled; (−1/−2) at 1.12 eV. That puts (−1/−2) 2.82 eV below HSE06's conduction-band bottom. That study's energy at a charge of −1 isn't plain r²SCAN's, whose self-interaction tends to spread a carrier. The trapped hole's energy is taken from its orbital, as calculated in the same structure without that carrier.", "At a charge of −2, it has 6 O at 2.06 to 2.16 Å, where Te had 6 O at 1.92 to 1.96 Å. At a charge of −1, with one unpaired electron and 81% of the atoms' spin on one O, it has 6 O at 2.03 to 2.31 Å, where Te had 6 O at 1.92 to 1.96 Å.", "At a charge of 0, DD-RSH-CAM leaves a force of 0.8 eV/Å, net of any in the perfect cell, on an atom of a localised state that misses being stable by 0.34 eV, so that state might gain up to some tenths of an eV by relaxing. With self-interaction taken out, the study in r²SCAN traps a hole 1.12 eV from the valence-band top, at a charge of −1. Methods can differ by half an eV or more on such a carrier, even on one structure.", "These further numbers aren't settled. By DD-RSH-CAM's own states, at 0, −1 and −2, (0/−1) lies 0.23 eV inside the valence band."], "on_the_method": {"known_error": "This sort of defect wasn't checked systematically, but donors' levels deeper than 0.1 eV were 0.4 eV from measured ones on average, and anion vacancies' 0.2 eV."}}, "run_times": {"this_property": ["Our DFT code, r²SCAN DFPT permittivity and Born charges with their ground state (12 atoms, 72 k-points, further k-points of its own for the field's response): 7 s on 16 vCPUs (AMD EPYC).", "Our DFT code, RPA@r²SCAN dielectric matrix at one q-point with its ground state (12 atoms, 4 k-points, 642 empty bands, 150 eV screening cutoff): 7 s on 16 vCPUs (AMD EPYC).", "Our DFT code, DD-RSH-CAM single point (12 atoms, 64 k-points): 58 s on 16 vCPUs (Intel Xeon).", "Our DFT code, r²SCAN single point (12 atoms, 72 k-points): 8 s on 4 vCPUs (Intel Xeon).", "Our DFT code, HSE06 single point (12 atoms, 64 k-points): 36 s on 16 vCPUs (Intel Xeon).", "Our DFT code, r²SCAN single point with band energies (12 atoms, 108 k-points, bands at 4 k-points): 10 s on 4 vCPUs (Intel Xeon).", "Our DFT code, r²SCAN DFPT Γ-point phonons, permittivity and Born charges with their ground state (12 atoms, 72 k-points, further k-points of its own for the field's response): 27 s on 16 vCPUs (AMD EPYC).", "pydefect, finite-size charge corrections, 18 runs: 2 to 3 s each on 4 vCPUs (AMD EPYC), summing to 45 s.", "Its runs, timed or not, include those on the perfect crystal, and the semilocal search for the defect's structures."]}}